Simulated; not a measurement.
{"formula": "BaMg2Sn2O7", "space_group": "I4/mmm", "property": "band gap under pressure", "method": {"name": "r²SCAN, from cells of slightly less and more volume with the shape and atoms relaxed, at 0 K", "program": "dft", "known_error": "In our tests of r²SCAN on nine mostly stiff crystals without moments, the gap's dE/d ln V was on average 1.0 eV from the measured one and its dE/dP 7 meV per GPa, though a soft crystal's error per GPa can be many times that."}, "notes": ["The slopes leave out spin–orbit coupling, which can change them.", "The remaining notes are on the crystal's structure and ground state.", "The gap of an oxide of Zn, Cd, In or tetravalent Sn in r²SCAN is often half the real one."], "structure": {"cell": {"a": 4.144, "c": 17.229}, "sites": [["Ba", "2a", 0, 0, 0], ["Mg", "4d", 0, 0.5, 0.25], ["Sn", "4e", 0, 0, 0.3826], ["O", "2b", 0, 0, 0.5], ["O", "4e", 0, 0, 0.2639], ["O", "8g", 0, 0.5, 0.1228]], "relaxed_in": "r²SCAN", "starting_structure": "a calculated one from the Alexandria database"}, "values": {"gap_slope_with_pressure_meV_per_GPa": 64.8, "gap_slope_with_log_volume_eV": -9.99, "least_direct_gap_slope_with_log_volume_eV": -10.2, "hydrostatic_bulk_modulus_GPa": 154}, "ground_state": {"method": "r²SCAN", "program": "dft", "energy_above_hull_meV_per_atom": 44, "band_gap_eV": 2.21, "band_gap_with_spin_orbit_eV": 2.21, "magnetic_order": "none"}, "notes_on_the_results": {"notes": ["With 2% less and more volume (steps of 0.02 in ln V), and the shape and atoms relaxed, the pressure changes by +3.21 and −2.95 GPa, which is a bulk modulus of 154 GPa. Each 1% of volume changes a by 0.30% and c by 0.40%.", "The r²SCAN gap changes by +202 meV when squeezed and by −198 meV when stretched, so dE/d ln V is −9.99 eV and dE/dP is 64.8 meV per GPa.", "The least direct gap changes by +205 meV when squeezed and by −203 meV when stretched, so its dE/d ln V is −10.19 eV and its dE/dP is 66.1 meV per GPa."]}, "run_times": {"this_property": ["r²SCAN relaxation in a fixed cell, 5 runs (12 atoms, 243 k-points): from 5 s (2 steps) to 9 s (4 steps) on 16 vCPUs (AMD EPYC), summing to 35 s.", "r²SCAN single point with band energies, 3 runs (12 atoms, 64 k-points, bands at 40 k-points): 10 to 12 s each on 4 vCPUs (AMD EPYC), summing to 32 s.", "Together these used 11 vCPU-minutes."]}}